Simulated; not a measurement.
{"formula": "In2TeO6", "space_group": "P321", "property": "electric field gradients and quadrupole couplings", "method": {"name": "r²SCAN", "program": "dft", "known_error": "In our tests on 74 crystals, 83 quadrupole couplings of various elements lay typically 10% from the measured ones, and within 25% four times in five, though small ones can be far off."}, "notes": ["The gradients are for atoms at rest. Vzz is the tensor's principal value of largest size. A coupling is the size of eQVzz/h, for the isotope's tabulated quadrupole moment Q (Stone, IAEA, INDC(NDS)-0833, 2021). A site's number counts its element's sites in the structure's order.", "Spin–orbit coupling is left out, which can move the gradients at and beside In and Te. In our tests it moved some heavy elements' by next to nothing, and Bi's in Bi₂Se₃ by over half.", "The remaining notes are on the crystal's structure and ground state.", "The gap of an oxide of Zn, Cd, In or tetravalent Sn in r²SCAN is often half the real one."], "caution": "Some of these results are doubtful; see the notes after them.", "structure": {"cell": {"a": 8.924, "c": 4.844}, "sites": [["In", "3e", 0.3698, 0, 0], ["In", "3f", 0.7064, 0, 0.5], ["Te", "1a", 0, 0, 0], ["Te", "2d", "1/3", "2/3", 0.4912], ["O", "6g", 0.0864, 0.2058, 0.2195], ["O", "6g", 0.1285, 0.5887, 0.2675], ["O", "6g", 0.2207, 0.46, 0.7148]], "relaxed_in": "r²SCAN", "starting_structure": "a calculated one from the Materials Project"}, "values": {"sites": {"In1": {"Vzz_1e21_V_per_m2": -2.01, "asymmetry": 0.9, "Vzz_axis": "at 48° to its shortest bond (to O)", "isotope": "115In", "quadrupole_coupling_size_MHz": 37.4, "highest_NQR_line_MHz": 5.81}, "In2": {"Vzz_1e21_V_per_m2": -3.65, "asymmetry": 0.34, "Vzz_axis": "at 46° to its shortest bond (to O)", "isotope": "115In", "quadrupole_coupling_size_MHz": 68.1, "highest_NQR_line_MHz": 11.2}, "Te1": {"Vzz_1e21_V_per_m2": 1.18, "asymmetry": 0.0}, "Te2": {"Vzz_1e21_V_per_m2": 1.16, "asymmetry": 0.0}, "O1": {"Vzz_1e21_V_per_m2": 10.0, "asymmetry": 0.97, "isotope": "17O", "quadrupole_coupling_size_MHz": 6.19, "highest_NQR_line_MHz": 1.65}, "O2": {"Vzz_1e21_V_per_m2": 11.3, "asymmetry": 0.93, "isotope": "17O", "quadrupole_coupling_size_MHz": 6.97, "highest_NQR_line_MHz": 1.87}, "O3": {"Vzz_1e21_V_per_m2": -10.8, "asymmetry": 0.98, "isotope": "17O", "quadrupole_coupling_size_MHz": 6.68, "highest_NQR_line_MHz": 1.77}}}, "ground_state": {"method": "r²SCAN", "program": "dft", "energy_above_hull_meV_per_atom": 0, "magnetic_order": "none"}, "notes_on_the_results": {"notes": ["By Löwdin's projections, In1's p orbital along the axis of Vzz holds 0.38 electrons, and the two across it 0.37 each on average; In2's p orbital along the axis of Vzz holds 0.39 electrons, and the two across it 0.38 each on average. These counts move charge from anions to cations, so they compare only between sites with like neighbours, and to about 0.03 electron. In our tests an imbalance of under 0.2 electron followed the gradient poorly.", "Where the asymmetry is near 1, Vzz's sign and axis say little.", "The remaining notes are on the crystal's structure and ground state.", "An estimate puts this formula's other structure higher. It rests on a stored DFT result in the DFT code's r²SCAN+rVV10, shifted by a fit to the scale of the DFT code's r²SCAN. Only the shift depends on a structure that a learned potential relaxed."]}, "run_times": {"this_property": ["r²SCAN single point with electric field gradients (27 atoms, 144 k-points): 10 s on 16 vCPUs (AMD EPYC).", "r²SCAN single point (27 atoms, 144 k-points): 15 s on 16 vCPUs (AMD EPYC).", "Together these used 6.7 vCPU-minutes."]}}